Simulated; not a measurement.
{"formula": "SnN2Se2", "space_group": "C2/m", "property": "refractive index and optical absorption", "method": {"name": "r²SCAN+rVV10 by independent particles, moved to HSE06's gap, without excitons, local fields, phonons or spin–orbit coupling", "program": "dft", "known_error": "In our tests on 54 crystals with direct gaps over 1.2 eV, it missed the refractive index measured below the gap by 3% on average, while Abbe numbers were about a quarter too high, and absorption near the edge was often only half the measured."}, "notes": ["Local fields would lower the index and the absorption most for light polarised perpendicular to its layers. In our tests on four layered semiconductors, that index less the one within the layers was 0.2 to 0.6 too high, so a large birefringence may be half the real one, and a small one many times too small or of the wrong sign.", "The onsets share the error of HSE06's gap. In our tests on 150 semiconductors to which it gave 1 to 4 eV, HSE06 missed the measured gap by 0.3 eV on average, and was up to about 1 eV too narrow in ionic ones.", "Coordinates of k are in the reciprocal axes of the conventional cell."], "caution": "Some of these results are doubtful; see the notes after them.", "structure": {"cell": {"a": 6.612, "b": 3.814, "c": 9.873, "beta": 97.88}, "sites": [["Sn", "2a", 0, 0, 0], ["N", "4i", 0.0544, 0, 0.463], ["Se", "4i", 0.3662, 0, 0.1611]], "relaxed_in": "r²SCAN+rVV10", "starting_structure": "a calculated one from the Alexandria database"}, "values": {"refractive_index_at_long_wavelengths": 2.43, "electronic_permittivity": 5.9, "refractive_index_at_589_nm": 2.68, "refractive_index_at_589_nm_by_polarisation": {"perpendicular to the ab plane": 2.38, "along b": 2.81, "along a": 2.83}, "birefringence_at_long_wavelengths": 0.278, "birefringence_at_589_nm": 0.453, "abbe_number": null, "onset_of_direct_absorption_at_1_per_μm_eV": 2.03, "onset_above_band_gap_eV": 0.59, "onset_of_direct_absorption_at_10_per_μm_eV": 3.11, "direct_absorption_at_589_nm_per_μm": 1.3, "efficiency_of_an_ideal_solar_cell_0.5_μm_thick_by_direct_absorption_percent": 14.6}, "ground_state": {"method": "r²SCAN+rVV10", "program": "dft", "energy_above_hull_meV_per_atom": 16, "magnetic_order": "none"}, "notes_on_the_results": {"notes": ["Every transition is moved up by 0.42 eV, which makes the least direct gap 1.83 eV, as in HSE06. The band gap in HSE06 is 1.44 eV, and without phonons nothing is absorbed between the two.", "The transition across r²SCAN+rVV10's least direct gap, at the zone-boundary point k = (0.5, 0.5, 0), is forbidden or nearly so: its Kane energy 2|p|²/m is under 0.01 eV. The first transition at that point whose mean Kane energy is 1 eV or more lies 1.99 eV higher.", "Some polarisation reaches 1 per μm at 1.96 eV, and at 3.14 eV all of them do, a spread of 1.18 eV. The first polarisation lies along a and the last perpendicular to the ab plane, 90° apart.", "Up to 9 eV, the mean ε₂, smoothed, has peaks of 11 at 4.2 eV, 9.7 at 5.6 eV and 11 at 7.2 eV.", "Light of 589 nm lies above the direct gap, so the index there is the real part of a complex one, which we haven't tested and which can change fast with the wavelength. The mean index rises by 0.1234 from 656 to 486 nm, for an Abbe number of 13.6, which doesn't count, since the crystal absorbs at or near those wavelengths.", "Sunlight (AM1.5G) offers 31.1 mA/cm² above the band gap of 1.44 eV, of which a film 500 nm thick on a mirror, with no reflection at its front, absorbs 14.2 by direct transitions. With only the radiative loss of a perfect absorber with that gap, a film's efficiency would be 14.6%. With so indirect a gap a real film also absorbs with a phonon's help, as silicon does, and could be far more efficient.", "Spin–orbit coupling, which is left out, narrows the band gap by 0.05 eV, but hardly changes the least direct one.", "The remaining notes are on the crystal's structure and ground state.", "At its size, the gap in r²SCAN+rVV10 is typically 20 to 40% too narrow, by our tests, and can be under half the real one."]}, "run_times": {"this_property": ["HSE06 single point with band energies (5 atoms, 144 k-points, bands at 5 k-points): 18 s on 16 vCPUs (AMD EPYC).", "r²SCAN+rVV10 single point with independent-particle optics, 2 runs (5 atoms, 144 k-points): 12 s (1 k-point for the optics, 9 empty bands) and 3.6 min (24 empty bands) on 4 vCPUs (AMD EPYC).", "Together these used 20 vCPU-minutes."]}}